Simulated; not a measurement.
{"material": "amorphous Sn₃₉Ga₃₇In₂₄ oxide", "nominal_atomic_percent": {"Ga": 13.73, "In": 8.91, "O": 62.89, "Sn": 14.47}, "how_its_cells_were_made": "The learned potential PET-MAD-S 1.6 cooled 6 melts of about 98 atoms (starting temperature 3200 to 4300 K) at 71 to 94 K/ps, with its pressure corrected to DFT's, to 45% of their starting temperature, and then to 300 K in a few ps. VASP, in r²SCAN+rVV10 without spin, then relaxed each glass's atoms and volume at 0 K. Springs kept the hot anions from pairing. So fast a quench leaves more disorder than a real glass has, and the composition may really crystallise or unmix.", "cell": "Number 5 of 6. One cell's values scatter about the glass's.", "atoms_in_the_cell": {"Ga": 14, "In": 8, "O": 63, "Sn": 15}, "structure": {"method": "A learned potential's quench, last relaxed in r²SCAN+rVV10 by our DFT code.", "cubic_cell_side_angstrom": 10.722, "positions_angstrom": {"Ga": [[6.43, 5.02, 6.62], [10.0, 9.82, 5.45], [5.54, 4.74, 3.36], [7.55, 9.64, 7.69], [2.14, 8.49, 9.82], [2.89, 1.62, 7.17], [9.1, 7.03, 6.32], [2.22, 9.13, 3.9], [6.52, 4.96, 10.45], [1.97, 4.35, 6.1], [2.76, 6.41, 4.52], [9.68, 4.76, 7.76], [1.3, 3.05, 9.32], [1.16, 7.09, 1.44]], "In": [[8.62, 0.9, 0.23], [9.73, 4.53, 0.32], [4.81, 10.66, 9.88], [4.55, 10.15, 5.97], [6.24, 10.12, 2.79], [2.71, 4.09, 1.69], [2.04, 8.32, 6.88], [5.67, 2.14, 1.6]], "O": [[0.86, 5.19, 1.65], [3.57, 8.24, 5.21], [2.81, 10.47, 7.0], [0.95, 1.43, 10.2], [7.49, 7.88, 8.61], [10.31, 3.21, 3.88], [5.62, 9.56, 7.84], [9.51, 10.55, 3.89], [3.31, 7.87, 8.47], [1.98, 2.38, 5.41], [6.81, 3.72, 2.37], [0.89, 8.98, 5.25], [2.77, 7.29, 0.48], [6.21, 9.38, 4.91], [9.86, 6.58, 4.75], [1.89, 4.75, 4.1], [7.91, 8.85, 2.07], [2.21, 1.93, 2.19], [5.67, 1.23, 3.77], [10.17, 0.57, 6.53], [3.02, 3.7, 7.49], [4.22, 3.25, 3.01], [9.34, 1.67, 9.18], [10.17, 7.45, 2.33], [6.9, 6.37, 3.66], [8.69, 8.83, 6.31], [3.98, 1.63, 8.82], [7.62, 1.05, 2.05], [6.01, 3.51, 7.73], [9.04, 9.83, 8.98], [8.29, 2.08, 4.75], [1.1, 1.98, 7.81], [6.52, 6.36, 0.89], [6.21, 3.97, 5.11], [7.96, 4.07, 9.75], [9.56, 2.64, 1.17], [0.03, 4.37, 9.25], [5.71, 6.76, 6.62], [2.76, 10.09, 10.55], [7.16, 0.86, 7.04], [5.23, 8.51, 10.35], [4.97, 0.27, 1.25], [9.03, 5.0, 2.43], [2.67, 3.81, 10.29], [5.22, 5.64, 9.22], [0.85, 9.26, 8.44], [8.8, 3.16, 7.16], [4.45, 1.63, 5.93], [2.1, 6.24, 6.23], [5.03, 8.33, 2.73], [0.14, 4.26, 6.33], [8.14, 5.58, 6.91], [10.23, 10.45, 0.75], [4.48, 5.81, 4.49], [1.23, 9.76, 2.44], [4.31, 5.45, 1.88], [3.38, 10.55, 4.05], [6.75, 1.07, 9.89], [2.09, 7.4, 3.13], [0.48, 7.88, 10.55], [8.93, 6.49, 0.1], [5.4, 3.48, 10.71], [10.16, 6.74, 7.88]], "Sn": [[8.12, 6.81, 2.06], [5.39, 7.59, 8.52], [8.54, 2.78, 2.87], [10.68, 5.21, 3.64], [9.47, 7.84, 9.42], [4.65, 7.26, 1.11], [1.57, 0.42, 1.04], [5.52, 7.52, 4.63], [6.42, 2.0, 5.48], [10.12, 2.44, 5.79], [7.55, 2.34, 8.52], [4.31, 3.65, 9.03], [3.33, 1.78, 4.02], [0.04, 0.37, 8.54], [9.88, 9.41, 2.39]]}}, "density": {"method": "The volume that VASP's r²SCAN+rVV10 gave after the learned potential's quench.", "known_error": "It was 4% from the measured density (root mean square) in 45 oxide glasses and dense films.", "g_per_cm3": 6.31}, "thermal_conductivity": {"method": "Calculated by the harmonic theory of Allen and Feldman, in r²SCAN+rVV10 without spin, by our plane-wave PAW DFT code. That relaxed the cell's atoms again at its volume, to 0.003 eV/Å, and found its force constants by perturbation theory, at 500 eV and Γ. They were interpolated to 4×4×4 wavevectors, with the long-ranged forces of the Born charges. A mode's diffusivity sums its couplings to the others by the heat flux, and we gave that sum's delta function a Gaussian's standard deviation of 1.1 meV, which is four spacings of the lower half of the modes. The modes have Bose–Einstein statistics, and the structure is frozen at every temperature. Anharmonicity, the long free paths of sound waves, any electrons' heat and a film's interfaces are left out.", "known_error": "It usually reads low, and it failed its check on films. For about 55 bulk oxide glasses at room temperature, it gave a median 0.8 of the measured value, and 0.65 to 1.1 for eight in ten. About a quarter of those were measured as diffusivities, which we multiplied by our own heat capacities. For 19 oxide and nitride films the median was 0.8 too, but that range was 0.5 to 1.6, and it predicted the changes between one laboratory's films no better than assuming none. In–Zn and In–Ga–Zn oxides read 0.45 to 0.75, and no oxide of Hf or Zr could be checked. Other temperatures are nearly unchecked, and the cold values can be much lower still, as Si₃N₄'s was at 100 K.", "cautions": ["Some of these results are doubtful; see the notes after them."], "at_300_k_w_per_m_k": 0.876, "along_x_y_and_z_at_300_k_w_per_m_k": [0.826, 0.903, 0.899], "by_temperature_w_per_m_k": {"100 K": 0.472, "150 K": 0.632, "200 K": 0.744, "250 K": 0.822, "300 K": 0.876, "400 K": 0.943, "500 K": 0.98, "600 K": 1.0}, "notes_on_the_results": {"cautions": ["In this cell, halving or doubling the Gaussian changes the value at 100 K by 10%."]}}, "dielectric_response": {"method": "Perturbation theory in r²SCAN+rVV10 by our DFT code, on a shifted 2×2×2 mesh, with the ions' part from the harmonic modes at Γ. One soft mode can dominate that part in a cell.", "known_error": "These weren't themselves checked against measurements. In 356 oxide cells both constants were a median 2% above those of a method in VASP, whose static constant erred by about 25% against measured oxides. That one was 1.6 to 1.8 times too high for five of nine films with much La or Zr, and only 0.4 to 0.6 of the four highest measured constants, those of Nb₂O₅, SrTa₂O₆, LaLuO₃ and a bismuth borate.", "electronic_dielectric_constant": 4.19, "static_dielectric_constant": 13.9, "mean_born_charges_e": {"Ga": 3.08, "In": 3.34, "O": -2.08, "Sn": 4.08}}, "run_times": ["r²SCAN+rVV10 relaxation, perturbation theory with a field and Allen–Feldman sums in our DFT code (100 atoms): 632 s on 16 vCPUs (AMD EPYC)."]}